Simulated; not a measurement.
{"formula": "LiTl5Br6", "space_group": "C2/m", "property": "relaxed structure and formation energy", "method": {"name": "r²SCAN+rVV10", "program": "our DFT code"}, "notes": ["A learned potential took the relaxation's first steps, and DFT finished it. No distortion of lower symmetry was looked for, except any that an order of spins or orbitals brings, so the crystal may be unstable against one.", "The values with spin–orbit coupling rest on a further run, with no atom moved. All the others leave it out. In our tests on six compounds, our DFT code and VASP differed by 0.01 eV per atom on average in the coupling's effect on the formation energy.", "The hull is built from a list of measured and predicted phases of these elements, in the same method. Most of those were relaxed by a learned potential and then loosely by DFT, which in a few left the potential's cell as it was.", "Without spin–orbit coupling, which lowers free atoms of Tl, Pb, Bi and Po, the cohesive energy is too high.", "A label such as Tl1 counts that element's sites, in the structure's order.", "The formation energy is relative to bcc Li, hcp Tl and solid Br₂.", "Our list of phases has no other structure of this formula, so none was compared.", "Without spin–orbit coupling, the gap in r²SCAN+rVV10 of a halide of Tl or Pb is typically about 10% too narrow.", "With spin–orbit coupling a gap in r²SCAN+rVV10 is usually too narrow, so it needn't be nearer the real one than the gap without."], "values": {"formation_energy_eV_per_atom": -1.037, "energy_above_hull_meV_per_atom": 47, "cohesive_energy_eV_per_atom": 2.89, "band_gap_eV": 2.61, "gap_is_direct": false, "least_direct_gap_eV": 2.65, "density_g_per_cm3": 6.39, "volume_Å3_per_atom": 32.65, "magnetic_order": "none", "formation_energy_with_spin_orbit_eV_per_atom": -0.968, "band_gap_with_spin_orbit_eV": 2.39, "least_direct_gap_with_spin_orbit_eV": 2.42, "dimensions_of_bonding": 3, "is_polar": false, "nearest_neighbours_Å": {"Li–Br": 2.76, "Tl–Br": 3.18}, "neighbours": {"Li": "6 Br (4 at 2.76 and 2 at 3.07 Å) [LiBr₆ octahedron, uneven bonds]", "Tl1": "6 Br (4 at 3.29 and 2 at 3.37 Å) [TlBr₆ octahedron, angles 72 to 108°]", "Tl2": "6 Br (2 at 3.23, 2 at 3.26 and 2 at 3.31 Å) [TlBr₆ octahedron, angles 75 to 101°]", "Tl3": "6 Br (2 at 3.18, 2 at 3.24 and 2 at 3.48 Å) [TlBr₆ octahedron, angles 78 to 100°]", "Br1": "1 Li at 3.07 Å and 5 Tl (2 at 3.18, 2 at 3.31 and 1 at 3.37 Å)", "Br2": "1 Li at 2.76 Å and 5 Tl at 3.23 to 3.48 Å"}, "lowest_mixture_of_other_formulas": [{"formula": "TlBr", "space_group": "Pm-3m", "share_of_atoms": 0.833, "formation_energy_eV_per_atom": -0.954, "structure_is_from": "the Materials Project"}, {"formula": "LiBr", "space_group": "Fm-3m", "share_of_atoms": 0.167, "formation_energy_eV_per_atom": -1.736, "structure_is_from": "the Materials Project"}], "energy_above_that_mixture_meV_per_atom": 47}, "structure": {"cell": {"a": 8.057, "b": 13.157, "c": 7.791, "beta": 108.44}, "sites": [["Li", "2a", 0, 0, 0], ["Tl", "2d", 0, 0.5, 0.5], ["Tl", "4g", 0, 0.3409, 0], ["Tl", "4h", 0, 0.1828, 0.5], ["Br", "4i", 0.2135, 0, 0.7355], ["Br", "8j", 0.2119, 0.1465, 0.2139]], "relaxed_in": "r²SCAN+rVV10", "before_relaxation": {"source": "a calculated one from the Alexandria database", "space_group": "C2/m", "cell": {"a": 8.107, "b": 13.806, "c": 8.013, "beta": 109.57}, "sites": [["Li", "2a", 0, 0, 0], ["Tl", "2d", 0, 0.5, 0.5], ["Tl", "4g", 0, 0.3341, 0], ["Tl", "4h", 0, 0.1706, 0.5], ["Br", "4i", 0.2238, 0, 0.7494], ["Br", "8j", 0.2165, 0.1459, 0.2189]]}}, "notes_on_the_results": {"notes": ["Through its 6 Br, Li shares edges with 12 Tl, and corners with 6 Tl. Through their 6 Br, Tl1 and Tl3 each share edges with 2 Li and 10 Tl, and corners with 2 Li and 4 Tl (Tl–Br–Tl 163 to 169°). Through its 6 Br, Tl2 shares edges with 3 Li and 9 Tl, and corners with 6 Tl (Tl–Br–Tl 163 to 169°).", "No moments survive from a start with parallel spins.", "The band gap is indirect, from a point near k = (0.47, 0, −0.61) to Γ. The least direct gap lies at the zone-boundary point k = (0.5, 0.5, −0.5). Here k is in the reciprocal axes of the conventional cell."], "on_the_method": {"known_error": "On compounds with a large volume per atom in our tests, it missed measured formation enthalpies by 0.06 eV per atom and volumes by 1.7% on average. Its competing phases and elements may have used any of our builds. Put on one zero, their energies agreed within 0.13 meV per atom in nine of ten, but about one magnetic run in fifty ended in another state."}}, "run_times": {"relaxation_and_ground_state": ["The learned potential PET-MAD, first guess at the structure, which DFT may not use (12 atoms): 21 s on 4 vCPUs (AMD EPYC).", "Our DFT code, r²SCAN+rVV10 single point, 2 runs (12 atoms, 3×3×3 k-mesh): 11 s and 16 s (spin-polarised) on 4 vCPUs (Intel Xeon).", "Our DFT code, r²SCAN+rVV10 relaxation, 2 runs (12 atoms): 10 s (96 k-points, 2 steps) and 14 s (3×3×3 k-mesh, 8 steps) on 16 vCPUs (Intel Xeon).", "Our DFT code, r²SCAN+rVV10 single point with band energies, 2 runs (12 atoms, 3×3×3 k-mesh): 8 s (bands at 52 k-points) and 14 s (bands at 76 k-points) on 16 vCPUs (Intel Xeon).", "Our DFT code, r²SCAN+rVV10 single point with band energies (12 atoms, 3×3×3 k-mesh, bands at 20 k-points): 13 s on 4 vCPUs (Intel Xeon).", "Our DFT code, r²SCAN+rVV10+SOC single point with band energies, 2 runs (12 atoms, 3×3×3 k-mesh): 20 s (bands at 10 k-points) and 26 s (with a search for the band edges over many further k-points) on 16 vCPUs (Intel Xeon).", "Together these used 29 vCPU-minutes."]}}